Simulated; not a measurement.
{"material": "amorphous SiO₂/largely crystalline HfO₂ with an oxide layer of 50% Ce and 50% Li", "family": "dipole layers between amorphous silica and largely crystalline hafnia", "design": {"dopant": "Li", "codopant": "Ce", "share": 50}, "added_cations_1e14_per_cm2": {"Ce": 3.63, "Li": 3.63}, "method": "Learned potentials made this structure. NEP89 quenched the two films, and PET-MAD relaxed them, and then, with every mass set to 25 u, melted the middle of the stack at 5000 K, held it at 3200 K for 4.5 ps, cooled it to 1400 K in 9 ps and then to 100 K, and relaxed it. r²SCAN at 500 eV (PAW, Γ point, dipole correction) then relaxed it for up to 12 steps, towards 0.12 eV/Å. Atoms tagged 0 stayed where the potentials put them, and those tagged 2 moved as one body. The undoped stacks' and crystalline oxides' values were calculated beforehand in the DFT code, with the same PAW files. A threshold shift is the vacuum step of a blank, which is the same stack with a layer of HfO₂, less this stack's.", "check_against_measurements": "This method missed its check: for six elements, differences between mean shifts were 0.32 V off, where 0.25 was allowed and predicting no change gives 0.44. That supports a large change's direction, and not its size. The other quantities are unchecked. No measured shift was compared for Ce. No measured shift was compared for Li.", "limits": "There is no silicon channel, gate metal or fixed charge, and the layer was put at the interface by hand. The potentials have no explicit long-range electrostatics. PET-MAD's energies favour large dipoles more than r²SCAN's do, so it probably exaggerates differences between layers. The slab's free faces can set its gap. The melt's height is fixed by an assumed volume for each oxide, which the added thickness mostly repeats.", "note": "This is one small glass. Its step scatters from glass to glass by 0.6 to 1.2 V, depending on the layer, so only the mean of many is a prediction. A state's shares are as the DFT code divides it among the atoms, and another division would give other shares.", "zero_of_the_shifts": "The blank only adds HfO₂ to HfO₂, which should shift nothing, yet its vacuum step lies 0.26 ± 0.05 V from that of the stack with no layer, for an unknown cause. So the zero of these shifts is unsure by about that much, and those from the blank were mostly more negative than the measured ones.", "threshold_shift_of_all_cells_V": {"mean": -0.729, "standard_error": 0.064, "cells": 121, "mean_from_the_stack_with_no_layer": -0.467}, "r2SCAN": {"vacuum_step_hafnia_less_silica_eV": -0.631, "slab_gap_eV": 0.827, "highest_filled_state_shares": {"O": 0.93, "Si": 0.06, "Hf": 0.0, "Ce": 0.0, "Li": 0.01}, "lowest_empty_state_shares": {"O": 0.04, "Si": 0.0, "Hf": 0.0, "Ce": 0.96, "Li": 0.0}, "threshold_shift_V": -0.335, "largest_force_left_eV_per_angstrom": 0.06, "dopants": {"Ce": {"effective_coordination_number": 4.08, "oxygen_bond_angstrom": 2.17, "share_of_its_oxygens_on_Si": 0.44, "share_of_its_oxygens_on_Hf": 0.56}, "Li": {"effective_coordination_number": 3.67, "oxygen_bond_angstrom": 1.964, "share_of_its_oxygens_on_Si": 0.62, "share_of_its_oxygens_on_Hf": 0.38}}, "Si_O_Si_bridges": 42, "oxygens_on_one_Si": 13, "O_O_bonds": 0}, "HSE06_on_that_structure": {"vacuum_step_hafnia_less_silica_eV": -0.665, "slab_gap_eV": 2.265}, "structure_from_the_learned_potentials": {"cell_angstrom": [10.5, 10.5, 28.0], "elements": "O Si Si Si O O O Si O O O O O O O Si O O Si Si O O Si O O Si O O Si O Si O Si O Si O O O Si O O O O O Si Si O O O Si O O O O Si O O Si O O O O O Si O Si O Si Si Si O O O O Hf O O O Hf Hf O Hf O Hf Hf O O Hf O O O O Hf O O O O Hf Hf O O O Hf O O Hf O O O O Hf O Hf Hf O O Hf Hf Hf O O O O O O O O O Hf O O Hf Hf Hf Hf O O O O Hf O O O O Ce Ce Ce Li O Ce O O Li O O Li Li O O O O O", "tags": "000101011001010100111011011100010111100000010000100101010111101011000101121212111112222212121112122222221121222112121211212212111121221211222111111111111111111111", "positions_angstrom": [[7.743, 0.365, 5.414], [9.655, 6.299, 8.033], [7.18, 1.645, 6.289], [8.616, 7.214, 10.947], [1.966, 5.513, 5.616], [2.61, 3.7, 9.547], [10.245, 7.582, 7.248], [2.936, 7.129, 12.145], [2.49, 7.735, 10.687], [6.762, 8.245, 5.22], [7.498, 1.3, 7.867], [9.26, 0.486, 9.803], [8.402, 5.485, 7.382], [4.587, 7.057, 12.046], [0.429, 5.288, 7.954], [8.374, 10.334, 11.108], [3.124, 0.401, 6.64], [3.268, 7.054, 7.378], [10.268, 2.115, 12.169], [10.223, 1.692, 9.266], [7.088, 9.986, 9.983], [9.973, 4.476, 5.663], [5.55, 6.277, 10.975], [5.725, 4.711, 11.385], [5.882, 6.712, 7.207], [9.072, 4.904, 12.972], [8.961, 8.768, 11.39], [4.654, 9.35, 16.007], [1.796, 0.036, 7.51], [5.55, 1.588, 6.09], [4.544, 6.226, 7.965], [4.572, 1.199, 17.064], [3.195, 3.532, 8.057], [9.25, 6.797, 9.512], [6.783, 1.084, 13.558], [6.513, 2.494, 12.762], [2.89, 0.702, 15.077], [1.057, 1.199, 8.405], [6.973, 10.341, 8.416], [4.412, 6.795, 5.08], [4.245, 4.676, 7.583], [9.366, 8.758, 5.228], [4.045, 2.17, 8.166], [0.951, 1.972, 13.246], [7.913, 9.271, 5.809], [8.308, 4.665, 5.985], [7.144, 5.593, 5.181], [2.264, 9.379, 8.556], [10.195, 7.904, 14.537], [2.872, 6.86, 5.801], [5.365, 10.351, 8.058], [4.825, 6.388, 9.539], [7.734, 9.245, 7.457], [6.998, 7.022, 10.948], [6.051, 6.814, 5.595], [0.523, 2.187, 10.716], [7.751, 3.126, 5.959], [4.391, 0.422, 15.624], [2.056, 2.419, 17.321], [1.594, 8.479, 16.674], [9.684, 3.036, 8.711], [1.903, 3.441, 7.045], [9.327, 6.186, 11.995], [0.908, 4.65, 6.522], [3.867, 10.156, 10.54], [6.16, 4.057, 12.822], [0.64, 10.018, 6.539], [0.274, 8.526, 6.048], [4.538, 0.976, 7.208], [2.512, 9.306, 10.206], [1.712, 7.989, 5.41], [2.308, 8.128, 13.303], [9.942, 5.043, 14.316], [2.278, 5.821, 21.098], [8.966, 0.622, 16.301], [10.251, 2.326, 20.892], [8.05, 9.344, 16.685], [2.278, 9.322, 21.101], [7.47, 3.443, 17.834], [5.104, 5.793, 18.755], [7.743, 1.546, 17.576], [10.484, 5.779, 18.644], [1.455, 10.094, 11.204], [3.744, 9.32, 22.499], [6.408, 0.578, 21.397], [7.524, 2.329, 21.1], [4.996, 5.827, 20.915], [6.408, 7.576, 21.397], [1.157, 4.096, 19.194], [5.039, 0.574, 22.872], [3.772, 3.629, 18.891], [7.854, 4.078, 22.916], [3.855, 1.716, 18.952], [6.401, 4.256, 19.268], [4.904, 4.555, 16.964], [7.521, 9.327, 21.102], [0.994, 5.444, 16.885], [3.744, 2.32, 22.499], [9.001, 2.326, 22.48], [10.293, 7.576, 22.846], [7.853, 0.579, 22.914], [10.249, 5.825, 20.892], [3.743, 5.821, 22.497], [4.996, 9.326, 20.916], [0.851, 7.576, 19.224], [1.415, 2.026, 15.278], [2.596, 7.57, 22.915], [2.262, 3.86, 15.144], [2.596, 4.071, 22.915], [5.039, 7.572, 22.872], [1.164, 0.571, 21.38], [7.442, 4.437, 16.149], [3.491, 7.833, 16.774], [1.164, 4.071, 21.377], [1.914, 0.794, 19.287], [2.596, 0.57, 22.92], [0.316, 2.31, 18.424], [9.001, 5.825, 22.479], [2.81, 4.414, 17.204], [5.467, 7.04, 17.064], [10.294, 4.072, 22.848], [7.172, 7.02, 14.957], [10.292, 0.576, 22.847], [5.039, 4.074, 22.873], [6.186, 7.512, 19.324], [4.997, 2.328, 20.916], [3.369, 6.299, 15.444], [9.079, 6.544, 17.463], [1.39, 9.368, 18.449], [3.475, 9.151, 18.407], [2.279, 2.32, 21.101], [5.891, 5.592, 15.518], [1.163, 7.572, 21.377], [9.0, 9.325, 22.48], [8.7, 7.656, 15.898], [7.523, 5.826, 21.1], [9.436, 0.701, 12.227], [9.295, 3.88, 18.431], [7.854, 7.575, 22.914], [6.408, 4.077, 21.398], [10.249, 9.326, 20.892], [3.667, 2.651, 12.32], [3.228, 6.245, 18.212], [7.982, 1.135, 14.621], [5.868, 9.374, 18.264], [0.617, 9.629, 13.334], [2.922, 1.815, 10.855], [0.65, 4.05, 9.407], [2.344, 5.705, 12.646], [1.362, 6.179, 14.665], [9.426, 3.482, 12.264], [5.718, 0.653, 19.302], [5.589, 9.782, 11.172], [7.501, 4.853, 13.281], [10.388, 0.271, 17.922], [9.447, 4.287, 15.967], [3.323, 4.133, 13.465], [10.176, 2.45, 16.396], [5.426, 0.745, 14.398], [0.15, 0.2, 15.06], [5.12, 4.517, 13.966], [7.076, 0.048, 12.288]]}, "structure_after_r2SCAN": {"cell_angstrom": [10.5, 10.5, 28.0], "elements": "O Si Si Si O O O Si O O O O O O O Si O O Si Si O O Si O O Si O O Si O Si O Si O Si O O O Si O O O O O Si Si O O O Si O O O O Si O O Si O O O O O Si O Si O Si Si Si O O O O Hf O O O Hf Hf O Hf O Hf Hf O O Hf O O O O Hf O O O O Hf Hf O O O Hf O O Hf O O O O Hf O Hf Hf O O Hf Hf Hf O O O O O O O O O Hf O O Hf Hf Hf Hf O O O O Hf O O O O Ce Ce Ce Li O Ce O O Li O O Li Li O O O O O", "tags": "000101011001010100111011011100010111100000010000100101010111101011000101121212111112222212121112122222221121222112121211212212111121221211222111111111111111111111", "positions_angstrom": [[7.743, 0.365, 5.414], [9.655, 6.299, 8.033], [7.18, 1.645, 6.289], [8.663, 7.247, 10.924], [1.966, 5.513, 5.616], [2.603, 3.714, 9.54], [10.245, 7.582, 7.248], [3.04, 7.15, 12.055], [2.595, 7.778, 10.618], [6.762, 8.245, 5.22], [7.498, 1.3, 7.867], [9.278, 0.499, 9.752], [8.402, 5.485, 7.382], [4.684, 7.054, 12.019], [0.429, 5.288, 7.954], [8.442, 10.34, 11.067], [3.124, 0.401, 6.64], [3.268, 7.054, 7.378], [10.341, 2.148, 12.096], [10.199, 1.715, 9.186], [7.119, 9.99, 9.975], [9.973, 4.476, 5.663], [5.631, 6.315, 10.91], [5.861, 4.739, 11.229], [5.882, 6.712, 7.207], [9.108, 4.944, 12.954], [9.055, 8.787, 11.341], [4.855, 9.413, 15.726], [1.796, 0.036, 7.51], [5.55, 1.588, 6.09], [4.544, 6.226, 7.965], [4.729, 1.251, 16.837], [3.195, 3.532, 8.057], [9.284, 6.806, 9.502], [6.921, 1.16, 13.436], [6.695, 2.505, 12.528], [3.006, 0.712, 14.877], [1.057, 1.199, 8.405], [6.973, 10.341, 8.416], [4.412, 6.795, 5.08], [4.245, 4.676, 7.583], [9.366, 8.758, 5.228], [4.045, 2.17, 8.166], [1.156, 2.003, 13.021], [7.913, 9.271, 5.809], [8.308, 4.665, 5.985], [7.144, 5.593, 5.181], [2.264, 9.379, 8.556], [10.309, 8.022, 14.33], [2.872, 6.86, 5.801], [5.365, 10.351, 8.058], [4.835, 6.441, 9.522], [7.734, 9.245, 7.457], [7.049, 7.095, 10.896], [6.051, 6.814, 5.595], [0.484, 2.277, 10.603], [7.751, 3.126, 5.959], [4.521, 0.481, 15.41], [2.273, 2.522, 17.077], [1.837, 8.573, 16.378], [9.658, 3.028, 8.571], [1.903, 3.441, 7.045], [9.356, 6.203, 11.957], [0.908, 4.65, 6.522], [3.907, 10.232, 10.511], [6.224, 4.028, 12.647], [0.64, 10.018, 6.539], [0.274, 8.526, 6.048], [4.538, 0.976, 7.208], [2.588, 9.344, 10.166], [1.712, 7.989, 5.41], [2.446, 8.157, 13.215], [9.976, 5.179, 14.278], [2.57, 5.926, 20.795], [9.143, 0.688, 16.147], [10.543, 2.43, 20.589], [8.196, 9.428, 16.465], [2.571, 9.426, 20.798], [7.735, 3.493, 17.634], [5.316, 5.858, 18.46], [8.075, 1.594, 17.531], [10.706, 5.888, 18.407], [1.498, 10.127, 11.127], [4.036, 9.425, 22.196], [6.701, 0.682, 21.094], [7.816, 2.433, 20.796], [5.288, 5.931, 20.612], [6.701, 7.68, 21.094], [1.409, 4.2, 18.913], [5.331, 0.679, 22.568], [4.025, 3.781, 18.625], [8.146, 4.182, 22.612], [4.091, 1.87, 18.728], [6.647, 4.359, 18.983], [5.101, 4.612, 16.651], [7.813, 9.431, 20.799], [1.161, 5.494, 16.632], [4.036, 2.424, 22.196], [9.293, 2.43, 22.176], [10.585, 7.68, 22.543], [8.145, 0.683, 22.611], [10.542, 5.929, 20.589], [4.035, 5.925, 22.194], [5.288, 9.43, 20.612], [1.126, 7.664, 18.926], [1.584, 2.098, 15.108], [2.888, 7.674, 22.612], [2.365, 3.917, 14.876], [2.888, 4.175, 22.612], [5.332, 7.676, 22.569], [1.456, 0.675, 21.077], [7.7, 4.491, 15.966], [3.722, 7.867, 16.463], [1.456, 4.175, 21.074], [2.196, 0.869, 19.0], [2.888, 0.675, 22.617], [0.541, 2.408, 18.21], [9.293, 5.929, 22.176], [3.031, 4.515, 16.911], [5.688, 7.067, 16.742], [10.586, 4.177, 22.544], [7.342, 7.106, 14.659], [10.584, 0.68, 22.544], [5.332, 4.179, 22.57], [6.433, 7.591, 19.009], [5.289, 2.432, 20.613], [3.454, 6.282, 15.236], [9.305, 6.643, 17.212], [1.652, 9.451, 18.162], [3.741, 9.15, 18.13], [2.571, 2.424, 20.798], [6.182, 5.567, 15.227], [1.456, 7.676, 21.074], [9.292, 9.429, 22.176], [8.814, 7.736, 15.667], [7.815, 5.93, 20.797], [9.532, 0.731, 12.171], [9.537, 4.008, 18.2], [8.146, 7.68, 22.611], [6.701, 4.181, 21.095], [10.541, 9.43, 20.589], [3.887, 2.708, 12.152], [3.444, 6.324, 17.923], [8.081, 1.279, 14.535], [6.019, 9.454, 18.029], [0.756, 9.665, 13.221], [2.886, 1.861, 10.851], [0.625, 4.032, 9.387], [2.387, 5.733, 12.48], [1.449, 6.223, 14.504], [9.516, 3.51, 12.307], [5.933, 0.771, 19.013], [5.632, 9.868, 11.18], [7.523, 4.856, 13.24], [10.655, 0.341, 17.66], [9.745, 4.443, 15.97], [3.414, 4.188, 13.277], [10.363, 2.542, 16.203], [5.519, 0.887, 14.195], [0.275, 0.32, 14.86], [5.196, 4.47, 13.802], [7.201, 0.029, 12.268]]}, "run_times": ["melt and quench of 2 cells with the learned potential PET-MAD, 64 runs (162 atoms): 2,129 to 5,358 s each on 4 vCPUs (AMD EPYC, Intel Xeon).", "r²SCAN relaxation, 128 runs (162 atoms): 332 to 5,263 s each on 16 vCPUs (AMD EPYC, Intel Xeon).", "HSE06 single point, 4 runs (162 atoms): 456 to 1,578 s each on 16 vCPUs (AMD EPYC, Intel Xeon)."]}